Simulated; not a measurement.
{"material": "amorphous SiO₂/largely crystalline HfO₂ with an oxide layer of 75% Sn and 25% Tc", "family": "dipole layers between amorphous silica and largely crystalline hafnia", "design": {"dopant": "Tc", "codopant": "Sn", "share": 75}, "added_cations_1e14_per_cm2": {"Sn": 5.44, "Tc": 1.81}, "method": "Learned potentials made this structure. NEP89 quenched the two films, and PET-MAD relaxed them, and then, with every mass set to 25 u, melted the middle of the stack at 5000 K, held it at 3200 K for 4.5 ps, cooled it to 1400 K in 9 ps and then to 100 K, and relaxed it. r²SCAN at 500 eV (PAW, Γ point, dipole correction) then relaxed it for up to 12 steps, towards 0.12 eV/Å. Atoms tagged 0 stayed where the potentials put them, and those tagged 2 moved as one body. The undoped stacks' and crystalline oxides' values were calculated beforehand in the DFT code, with the same PAW files. A threshold shift is the vacuum step of a blank, which is the same stack with a layer of HfO₂, less this stack's. In trials with Tc alone, no chain of bonds joined the silica to the hafnia in 8 of 11 cells. The shift of such a cell is that of two separate faces with the oxide between them, and not of a bonded gate stack.", "check_against_measurements": "This method missed its check: for six elements, differences between mean shifts were 0.32 V off, where 0.25 was allowed and predicting no change gives 0.44. That supports a large change's direction, and not its size. The other quantities are unchecked. No measured shift was compared for Sn. No measured shift was compared for Tc.", "limits": "There is no silicon channel, gate metal or fixed charge, and the layer was put at the interface by hand. The potentials have no explicit long-range electrostatics. PET-MAD's energies favour large dipoles more than r²SCAN's do, so it probably exaggerates differences between layers. The slab's free faces can set its gap. The melt's height is fixed by an assumed volume for each oxide, which the added thickness mostly repeats.", "note": "This is one small glass. Its step scatters from glass to glass by 0.6 to 1.2 V, depending on the layer, so only the mean of many is a prediction. A state's shares are as the DFT code divides it among the atoms, and another division would give other shares.", "zero_of_the_shifts": "The blank only adds HfO₂ to HfO₂, which should shift nothing, yet its vacuum step lies 0.26 ± 0.05 V from that of the stack with no layer, for an unknown cause. So the zero of these shifts is unsure by about that much, and those from the blank were mostly more negative than the measured ones.", "threshold_shift_of_all_cells_V": {"mean": 0.016, "standard_error": 0.079, "cells": 110, "mean_from_the_stack_with_no_layer": 0.303}, "r2SCAN": {"vacuum_step_hafnia_less_silica_eV": -1.424, "slab_gap_eV": 2.374, "highest_filled_state_shares": {"O": 0.96, "Si": 0.0, "Hf": 0.04, "Tc": 0.0, "Sn": 0.0}, "lowest_empty_state_shares": {"O": 0.5, "Si": 0.0, "Hf": 0.01, "Tc": 0.47, "Sn": 0.02}, "threshold_shift_V": -0.169, "largest_force_left_eV_per_angstrom": 0.085, "dopants": {"Sn": {"effective_coordination_number": 5.14, "oxygen_bond_angstrom": 2.031, "share_of_its_oxygens_on_Si": 0.25, "share_of_its_oxygens_on_Hf": 0.61}, "Tc": {"effective_coordination_number": 3.9, "oxygen_bond_angstrom": 1.717, "share_of_its_oxygens_on_Si": 0.0, "share_of_its_oxygens_on_Hf": 0.25}}, "Si_O_Si_bridges": 43, "oxygens_on_one_Si": 10, "O_O_bonds": 0}, "structure_from_the_learned_potentials": {"cell_angstrom": [10.5, 10.5, 30.0], "elements": "O O O Si O O Si O O Si Si Si O O Si Si O Si O Si O Si Si Si O O Si O Si O O O Si Si O O Si O O Si O O Si O O O O O O O O O O Si O Si Si O O Si O O O O O O O O Si O O O O O O O Hf Hf Hf Hf Hf Hf O Hf O Hf O O O O Hf O Hf O O O Hf O O Hf O O O O O O Hf Hf O O O O Hf Hf O O O O O O O O O O Hf O O O O O Hf Hf Hf Hf O Hf O Hf O O O O O Hf Tc O O Sn Sn O O O O O Sn Sn O Tc O O Sn O O O O O O O Sn O O", "tags": "100100001000001110111101111100100010100001000010111100110001100001110101211222212111111212221122221122111111212121212111212221212211222212121221111111111111111111111111111", "positions_angstrom": [[9.818, 2.904, 11.751], [1.394, 6.51, 7.481], [8.62, 4.161, 5.224], [0.582, 6.916, 11.065], [8.257, 10.079, 8.763], [5.277, 7.773, 5.695], [3.845, 8.242, 6.263], [9.301, 0.424, 6.662], [5.165, 8.427, 10.129], [4.896, 7.31, 8.974], [1.675, 0.043, 8.849], [8.517, 4.153, 8.351], [9.757, 8.275, 7.395], [2.667, 0.768, 7.812], [8.45, 10.384, 10.356], [6.374, 1.696, 11.232], [3.256, 1.878, 12.414], [6.628, 7.547, 6.549], [4.405, 5.98, 9.729], [1.612, 9.708, 11.913], [3.868, 2.088, 9.788], [5.972, 9.241, 11.281], [4.367, 3.67, 6.266], [6.406, 7.154, 15.745], [7.874, 1.222, 11.073], [10.272, 5.642, 11.694], [9.2, 4.411, 11.42], [0.618, 8.375, 11.813], [2.022, 5.938, 6.098], [6.277, 7.185, 8.116], [7.598, 9.179, 11.044], [3.202, 4.806, 6.132], [3.911, 0.792, 6.801], [8.727, 9.536, 7.313], [6.279, 2.634, 9.88], [3.847, 7.892, 7.867], [0.204, 1.557, 11.468], [3.892, 2.138, 5.843], [4.679, 3.568, 7.855], [0.535, 7.675, 8.201], [0.061, 2.708, 6.392], [0.897, 0.556, 12.597], [7.195, 4.681, 5.894], [7.486, 8.92, 6.481], [1.434, 8.998, 8.445], [0.747, 5.16, 5.381], [6.617, 1.345, 17.281], [3.81, 9.864, 6.021], [10.45, 7.12, 9.592], [5.498, 0.327, 11.178], [5.674, 8.73, 12.758], [1.416, 2.306, 10.656], [7.202, 4.192, 7.432], [10.064, 4.243, 6.043], [6.085, 2.444, 12.677], [3.522, 5.741, 11.091], [5.148, 2.332, 8.784], [7.341, 6.294, 5.833], [0.371, 0.977, 8.648], [2.956, 2.607, 10.994], [2.121, 10.264, 10.421], [2.702, 7.331, 5.509], [9.688, 4.899, 7.494], [8.979, 2.593, 8.468], [5.714, 4.137, 5.416], [2.14, 6.532, 10.893], [3.234, 4.173, 11.21], [8.582, 4.626, 9.902], [9.943, 1.676, 7.516], [4.255, 6.226, 12.439], [5.21, 1.019, 7.797], [6.853, 5.959, 14.75], [9.924, 0.894, 24.777], [1.101, 4.435, 19.19], [4.536, 1.745, 18.826], [1.175, 3.287, 22.761], [2.928, 4.704, 23.242], [1.175, 2.042, 24.348], [8.181, 7.286, 24.352], [8.066, 2.852, 17.334], [6.427, 4.706, 23.241], [8.23, 3.022, 20.656], [1.312, 1.67, 19.008], [8.119, 8.273, 20.635], [9.806, 10.076, 17.5], [2.959, 0.416, 19.548], [2.327, 8.612, 16.818], [8.186, 8.536, 22.769], [8.477, 4.278, 18.949], [1.177, 5.815, 22.961], [9.928, 9.951, 23.255], [1.178, 8.536, 22.768], [1.216, 3.037, 20.643], [2.896, 7.186, 20.933], [9.931, 8.583, 24.731], [2.926, 8.585, 24.725], [8.176, 2.04, 24.347], [2.924, 3.337, 24.717], [6.409, 1.87, 20.653], [6.114, 5.647, 18.948], [9.925, 3.336, 24.722], [4.676, 0.566, 22.958], [9.799, 9.679, 20.911], [4.27, 1.075, 15.576], [6.449, 9.632, 21.114], [2.38, 6.993, 14.574], [1.144, 8.266, 20.682], [2.828, 5.76, 19.455], [4.678, 5.819, 22.953], [1.34, 9.688, 19.28], [6.424, 3.336, 24.712], [4.499, 6.91, 19.075], [2.924, 9.953, 23.251], [4.726, 8.273, 20.613], [2.931, 6.142, 24.77], [4.662, 9.738, 19.173], [8.178, 0.563, 22.962], [9.878, 4.401, 21.139], [0.145, 6.994, 16.365], [2.896, 4.448, 21.114], [2.926, 0.896, 24.773], [9.861, 7.132, 21.01], [1.174, 0.564, 22.964], [4.674, 3.293, 22.758], [6.426, 9.954, 23.25], [6.452, 4.375, 20.95], [6.428, 6.143, 24.769], [2.997, 1.905, 20.912], [8.182, 3.287, 22.76], [8.179, 5.816, 22.958], [6.989, 4.155, 14.1], [4.705, 3.105, 20.619], [4.675, 2.042, 24.342], [4.679, 7.289, 24.348], [9.927, 6.141, 24.774], [9.928, 4.702, 23.246], [10.011, 1.905, 20.854], [1.178, 7.288, 24.353], [6.427, 6.614, 17.271], [6.429, 8.585, 24.722], [3.007, 9.691, 21.163], [4.677, 8.541, 22.766], [6.424, 0.896, 24.771], [6.363, 0.456, 19.192], [1.87, 7.115, 16.25], [2.865, 3.097, 17.103], [1.334, 2.853, 14.876], [8.663, 8.512, 17.35], [4.91, 2.527, 16.903], [7.583, 8.329, 15.754], [4.448, 4.436, 19.131], [8.71, 7.07, 18.748], [6.32, 3.88, 17.584], [2.663, 5.888, 17.19], [10.148, 0.456, 19.296], [4.468, 1.958, 13.867], [7.994, 4.542, 12.466], [1.356, 2.364, 16.483], [1.104, 6.934, 19.124], [6.512, 7.057, 20.52], [4.076, 7.866, 13.528], [4.944, 7.707, 15.298], [10.242, 2.772, 17.113], [2.868, 9.282, 12.843], [8.081, 3.224, 15.391], [8.369, 1.566, 19.044], [1.555, 0.707, 16.428], [5.154, 3.495, 14.963], [9.997, 5.687, 19.521], [7.608, 9.353, 18.9], [9.967, 0.255, 10.732]]}, "structure_after_r2SCAN": {"cell_angstrom": [10.5, 10.5, 30.0], "elements": "O O O Si O O Si O O Si Si Si O O Si Si O Si O Si O Si Si Si O O Si O Si O O O Si Si O O Si O O Si O O Si O O O O O O O O O O Si O Si Si O O Si O O O O O O O O Si O O O O O O O Hf Hf Hf Hf Hf Hf O Hf O Hf O O O O Hf O Hf O O O Hf O O Hf O O O O O O Hf Hf O O O O Hf Hf O O O O O O O O O O Hf O O O O O Hf Hf Hf Hf O Hf O Hf O O O O O Hf Tc O O Sn Sn O O O O O Sn Sn O Tc O O Sn O O O O O O O Sn O O", "tags": "100100001000001110111101111100100010100001000010111100110001100001110101211222212111111212221122221122111111212121212111212221212211222212121221111111111111111111111111111", "positions_angstrom": [[9.79, 2.949, 11.728], [1.394, 6.51, 7.481], [8.62, 4.161, 5.224], [0.552, 6.953, 11.071], [8.257, 10.079, 8.763], [5.277, 7.773, 5.695], [3.845, 8.242, 6.263], [9.301, 0.424, 6.662], [5.159, 8.42, 10.131], [4.896, 7.31, 8.974], [1.675, 0.043, 8.849], [8.517, 4.153, 8.351], [9.757, 8.275, 7.395], [2.667, 0.768, 7.812], [8.455, 10.379, 10.35], [6.379, 1.687, 11.165], [3.161, 1.87, 12.354], [6.628, 7.547, 6.549], [4.384, 5.989, 9.73], [1.579, 9.778, 11.903], [3.879, 2.113, 9.794], [5.982, 9.247, 11.251], [4.367, 3.67, 6.266], [6.28, 7.203, 15.574], [7.876, 1.211, 11.081], [10.23, 5.692, 11.71], [9.173, 4.455, 11.399], [0.624, 8.413, 11.824], [2.022, 5.938, 6.098], [6.277, 7.185, 8.116], [7.604, 9.172, 11.035], [3.202, 4.806, 6.132], [3.911, 0.792, 6.801], [8.727, 9.536, 7.313], [6.315, 2.632, 9.831], [3.847, 7.892, 7.867], [0.176, 1.607, 11.436], [3.892, 2.138, 5.843], [4.679, 3.568, 7.855], [0.535, 7.675, 8.201], [0.061, 2.708, 6.392], [0.852, 0.619, 12.583], [7.195, 4.681, 5.894], [7.486, 8.92, 6.481], [1.434, 8.998, 8.445], [0.747, 5.16, 5.381], [6.467, 1.357, 17.01], [3.81, 9.864, 6.021], [10.428, 7.155, 9.597], [5.502, 0.324, 11.1], [5.654, 8.795, 12.742], [1.378, 2.355, 10.604], [7.202, 4.192, 7.432], [10.064, 4.243, 6.043], [6.018, 2.445, 12.576], [3.48, 5.762, 11.074], [5.148, 2.332, 8.784], [7.341, 6.294, 5.833], [0.371, 0.977, 8.648], [2.918, 2.641, 10.954], [2.11, 10.302, 10.418], [2.702, 7.331, 5.509], [9.688, 4.899, 7.494], [8.979, 2.593, 8.468], [5.714, 4.137, 5.416], [2.1, 6.548, 10.866], [3.214, 4.195, 11.214], [8.585, 4.664, 9.878], [9.943, 1.676, 7.516], [4.182, 6.275, 12.433], [5.21, 1.019, 7.797], [6.607, 6.028, 14.514], [9.743, 0.874, 24.469], [0.924, 4.445, 18.901], [4.345, 1.729, 18.54], [0.994, 3.267, 22.453], [2.747, 4.684, 22.934], [0.994, 2.022, 24.04], [8.0, 7.266, 24.044], [7.897, 2.871, 17.078], [6.246, 4.686, 22.933], [8.049, 3.017, 20.366], [1.154, 1.671, 18.691], [7.966, 8.27, 20.316], [9.643, 10.232, 17.187], [2.784, 0.397, 19.246], [2.37, 8.741, 16.764], [8.005, 8.516, 22.461], [8.284, 4.317, 18.676], [0.996, 5.795, 22.653], [9.747, 9.931, 22.947], [0.998, 8.516, 22.46], [1.052, 3.024, 20.34], [2.718, 7.168, 20.642], [9.75, 8.563, 24.423], [2.745, 8.565, 24.417], [7.995, 2.02, 24.039], [2.744, 3.317, 24.409], [6.229, 1.861, 20.335], [5.926, 5.609, 18.695], [9.744, 3.316, 24.414], [4.495, 0.546, 22.65], [9.624, 9.678, 20.613], [4.174, 0.967, 15.431], [6.284, 9.619, 20.797], [2.143, 7.284, 14.452], [0.971, 8.265, 20.391], [2.646, 5.754, 19.18], [4.497, 5.799, 22.646], [1.148, 9.688, 18.99], [6.243, 3.316, 24.404], [4.314, 6.892, 18.777], [2.744, 9.933, 22.943], [4.56, 8.259, 20.305], [2.75, 6.122, 24.462], [4.502, 9.724, 18.878], [7.998, 0.543, 22.654], [9.696, 4.392, 20.839], [-0.087, 7.492, 16.182], [2.712, 4.43, 20.814], [2.745, 0.876, 24.465], [9.699, 7.115, 20.748], [0.993, 0.544, 22.656], [4.493, 3.273, 22.45], [6.245, 9.934, 22.942], [6.256, 4.364, 20.646], [6.247, 6.123, 24.461], [2.818, 1.878, 20.619], [8.001, 3.267, 22.452], [7.998, 5.796, 22.65], [6.781, 4.211, 13.911], [4.52, 3.076, 20.321], [4.494, 2.022, 24.034], [4.498, 7.269, 24.04], [9.746, 6.121, 24.466], [9.747, 4.682, 22.938], [9.85, 1.905, 20.571], [0.997, 7.268, 24.045], [6.337, 6.586, 17.06], [6.248, 8.565, 24.414], [2.828, 9.666, 20.848], [4.496, 8.521, 22.458], [6.243, 0.876, 24.463], [6.213, 0.425, 18.888], [1.667, 7.377, 16.12], [2.683, 3.109, 16.749], [1.043, 3.196, 14.57], [8.657, 8.566, 17.044], [4.734, 2.527, 16.682], [7.459, 8.35, 15.542], [4.227, 4.408, 18.83], [8.627, 7.138, 18.47], [6.139, 3.858, 17.373], [2.327, 5.974, 16.881], [9.986, 0.483, 19.012], [4.442, 1.81, 13.733], [7.907, 4.575, 12.366], [1.128, 2.51, 16.099], [0.931, 6.952, 18.824], [6.352, 7.055, 20.209], [4.022, 7.954, 13.451], [4.796, 7.794, 15.24], [10.065, 2.879, 16.854], [2.867, 9.419, 12.822], [7.909, 3.311, 15.164], [8.21, 1.583, 18.781], [1.26, 0.866, 15.854], [4.967, 3.447, 14.779], [9.825, 5.694, 19.246], [7.5, 9.37, 18.583], [9.966, 0.271, 10.719]]}, "run_times": ["melt and quench of 2 cells with the learned potential PET-MAD, 64 runs (171 atoms): 4,347 to 7,940 s each on 4 vCPUs (AMD EPYC).", "r²SCAN relaxation, 126 runs (171 atoms): 133 to 1,594 s each on 16 vCPUs (AMD EPYC, Intel Xeon).", "HSE06 single point, 4 runs (171 atoms): 742 to 1,314 s each on 16 vCPUs (AMD EPYC)."]}